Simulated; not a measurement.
{"formula": "NaTl2NpS4", "space_group": "P2/m", "property": "electric field gradients and quadrupole couplings", "method": {"name": "r²SCAN+rVV10", "program": "dft", "known_error": "In our tests on 74 crystals, none a known magnet or with a U, 83 quadrupole couplings lay typically 10% from the measured ones, but small ones can be far off, and in four salts with nearly degenerate d orbitals Fe's Mössbauer splittings were mostly 1.6 to 3 times too large."}, "notes": ["The gradients are for atoms at rest. Vzz is the tensor's principal value of largest size. A coupling is the size of eQVzz/h, for the isotope's tabulated quadrupole moment Q (Stone, IAEA, INDC(NDS)-0833, 2021). A site's number counts its element's sites in the structure's order.", "Spin–orbit coupling is left out, which can move the gradients at and beside Tl and Np. In our tests it moved some heavy elements' by next to nothing, and Bi's in Bi₂Se₃ by over half.", "We haven't compared a gradient at Tl1 and Tl2 with measurement, so the known error doesn't cover it.", "The gradients are those of the magnetic state, whose order, uneven filling of the orbitals or slight distortion can give a site a gradient or an asymmetry that the structure's symmetry forbids. Where it makes a site's atoms differ, the largest is given. An NQR line leaves out the hyperfine field of that order, which would split it.", "The remaining notes are on the crystal's structure and ground state.", "A partly filled 5f shell has several states in r²SCAN, and a calculation can end in one that is up to 0.1 eV per atom above the lowest, with another gap and another ranking of the magnetic orders.", "The ground state's moments on neptunium are the spins alone, without the orbital moments that spin–orbit coupling brings. The real moments on neptunium, and their order, may be quite different, or they may vanish.", "r²SCAN puts the filled 5f levels of neptunium too high and the empty ones too low, so the real gap may be much wider than r²SCAN's.", "r²SCAN+rVV10 can choose the wrong magnetic order, or give one to a crystal that really has none."], "caution": "The crystal's structure or ground state is in some doubt; see the notes after the results.", "values": {"sites": {"Na": {"Vzz_1e21_V_per_m2": -0.44, "asymmetry": 0.5, "Vzz_axis": "at 27° to its shortest bond (to S)", "isotope": "23Na", "quadrupole_coupling_size_MHz": 1.1, "highest_NQR_line_MHz": 0.571}, "Tl1": {"Vzz_1e21_V_per_m2": -6.54, "asymmetry": 0.39}, "Tl2": {"Vzz_1e21_V_per_m2": -7.98, "asymmetry": 0.1}, "Np": {"Vzz_1e21_V_per_m2": null}, "S1": {"Vzz_1e21_V_per_m2": 1.83, "asymmetry": 0.78, "isotope": "33S", "quadrupole_coupling_size_MHz": 3.07, "highest_NQR_line_MHz": 1.68}, "S2": {"Vzz_1e21_V_per_m2": 3.13, "asymmetry": 0.08, "isotope": "33S", "quadrupole_coupling_size_MHz": 5.26, "highest_NQR_line_MHz": 2.63}}}, "structure": {"cell": {"a": 6.876, "b": 4.04, "c": 7.627, "beta": 106.96}, "sites": [["Na", "1a", 0, 0, 0], ["Tl", "1f", 0, 0.5, 0.5], ["Tl", "1g", 0.5, 0, 0.5], ["Np", "1e", 0.5, 0.5, 0], ["S", "2m", 0.2827, 0, 0.7993], ["S", "2n", 0.2696, 0.5, 0.2026]], "relaxed_in": "r²SCAN+rVV10", "starting_structure": "a calculated one from the Alexandria database"}, "ground_state": {"method": "r²SCAN+rVV10", "program": "dft", "energy_above_hull_meV_per_atom": 75, "magnetic_order": "ferromagnetic", "kind_of_order_is_decided_in_this_method": false}, "notes_on_the_results": {"notes": ["In 10²¹ V/m², Vzz comes out as +17.0 (asymmetry 0.06) at Np. That isn't given as a value, since the f shell may be partly filled, and this calculation can't be relied on for which of its orbitals are filled.", "The remaining notes are on the crystal's structure and ground state.", "The magnetic order is undecided, since the states that were compared may fill their orbitals differently."]}, "run_times": {"this_property": ["r²SCAN+rVV10 single point with electric field gradients (8 atoms, 200 k-points, spin-polarised): 79 s on 16 vCPUs (Intel Xeon)."]}}